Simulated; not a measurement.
{"formula": "ZrFeP", "space_group": "P4/nmm", "property": "magnetic ground state among collinear orders", "method": {"name": "r²SCAN", "program": "dft", "known_error": "On metals of V to Ni other than oxides and halides in our tests, it told rightly whether a magnet has a net moment or is an antiferromagnet in 82 of 96, made strong magnets' net moments 14% too large on average, and gave moments to 13 of 22 that have no magnetic order. Its competing phases and elements may have used any of our builds. Put on one zero, their energies agreed within 0.13 meV per atom in nine of ten, but about one magnetic run in fifty ended in another state."}, "notes": ["The moments are spins alone, and a site's is that within a sphere whose radius is about 0.4 of its atom's shortest bond.", "r²SCAN puts the magnetic metals Cr, Fe and Co too low in energy beside many of their compounds, so one that has been made can seem unstable, most of all where that element is among its competing phases.", "Plain r²SCAN's moments in the antiferromagnetic metals that we tested were about right where the measured ones are large, but 1 to 2 μB too high where those are about 2 μB or less. Plain r²SCAN also gives moments, small or large, to many metals that have no magnetic order.", "In square sheets of Fe in tetrahedra, r²SCAN gives moments that are too large, and often a gap. Real crystals with such sheets are mostly metals, with smaller moments or, as in FeSe and LiFeAs, no magnetic order."], "caution": "Some of these results are doubtful; see the notes after them.", "values": {"magnetic_order": "antiferromagnetic", "kind_of_order_is_decided_in_this_method": true, "net_moment_μB_per_formula_unit": 0.0, "site_moments_μB": {"Zr": [0.11, -0.11], "Fe": [2.59, -2.59]}, "list_of_orders": [{"order": "the ground state's order (spins opposed in none of the Fe–Fe pairs at 2.56 Å, none at 3.62 Å and all at 6.76 Å)", "energy_meV_per_magnetic_atom": -31}, {"order": "parallel spins", "energy_meV_per_magnetic_atom": 0}, {"order": "spins opposed in half of the Fe–Fe pairs at 2.56 Å, all at 3.62 Å and all at 6.76 Å", "energy_meV_per_magnetic_atom": 173}, {"order": "spins opposed in half of the Fe–Fe pairs at 2.56 Å, half at 3.62 Å and all at 6.76 Å", "energy_meV_per_magnetic_atom": 189}, {"order": "spins opposed in all of the Fe–Fe pairs at 2.56 Å, none at 3.62 Å and none at 6.76 Å", "energy_meV_per_magnetic_atom": 329}]}, "structure": {"origin_choice": 2, "cell": {"a": 3.622, "c": 6.759}, "sites": [["Zr", "2c", 0.25, 0.25, 0.3532], ["Fe", "2a", 0.75, 0.25, 0], ["P", "2c", 0.25, 0.25, 0.7614]], "relaxed_in": "r²SCAN", "starting_structure": "a calculated one from the Alexandria database"}, "ground_state": {"method": "r²SCAN", "program": "dft", "energy_above_hull_meV_per_atom": 8}, "notes_on_the_results": {"notes": ["By their coarse meshes of k-points, the list's energies can be several meV off.", "Spins are parallel out to 5.73 Å, and opposed in all of the Fe–Fe pairs at 6.76 Å and in all at 7.23 Å. The spins form alternating (001) layers, 6.8 Å apart.", "This is the lowest state found from 24 collinear starts. The list's distances and energies, per Fe, are from rougher runs with fewer k-points, on one structure close to the final one. With the two compared states relaxed and with the full k-points, this state lies 33 meV per Fe below parallel spins. The list leaves out further states, from +382 up."]}}